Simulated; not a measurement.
{"formula": "CsBa2MoF8", "space_group": "P2/m", "property": "relaxed structure and formation energy", "method": {"name": "r²SCAN+U (U = 2.7 eV on Mo)", "program": "dft", "known_error": "On oxides and halides with a U in our tests, it missed measured formation enthalpies by 0.03 eV per atom and volumes by 1% on average. Its competing phases and elements may have used any of our builds. Put on one zero, their energies agreed within 0.13 meV per atom in nine of ten, but about one magnetic run in fifty ended in another state."}, "notes": ["A learned potential took the relaxation's first steps, and DFT finished it. No distortion of lower symmetry was looked for, except any that an order of spins or orbitals brings, so the crystal may be unstable against one.", "The hull is built from a list of measured and predicted phases of these elements, in the same method. Most of those were relaxed by a learned potential and then loosely by DFT, which in a few left the potential's cell as it was.", "The energies of the metals with a U, and of O₂, F₂ and Cl₂, each have a shift that is fitted to measured formation enthalpies.", "In our tests on fluorides of Cr and Co, the method favoured the metal's higher valence by about 0.2 eV per metal atom, which bears on the energy above the hull.", "A label such as F1 counts that element's sites, in the structure's order.", "The formation energy is relative to bcc Cs, bcc Ba, Mo's fitted energy and F₂'s fitted energy.", "Our list of phases has no other structure of this formula, so none was compared.", "Its gap is called direct or indirect in the zone of the magnetic cell, which is twice as large as the crystal's primitive cell and folds its bands.", "The gap in r²SCAN+U may be too narrow, but a U on Mo or W can also open a gap in a crystal that is really a metal.", "r²SCAN+U can choose the wrong magnetic order, or give one to a crystal that really has none."], "values": {"formation_energy_eV_per_atom": -3.498, "energy_above_hull_meV_per_atom": 66, "band_gap_eV": 4.61, "gap_is_direct": false, "least_direct_gap_eV": 4.66, "density_g_per_cm3": 4.78, "volume_Å3_per_atom": 18.97, "magnetic_order": "antiferromagnetic", "kind_of_order_is_decided_in_this_method": true, "net_moment_μB_per_formula_unit": 0.0, "dimensions_of_bonding": 3, "is_polar": false, "nearest_neighbours_Å": {"Mo–F": 2.07, "Ba–F": 2.56, "Cs–F": 2.8}, "neighbours": {"Cs": "8 F (2 at 2.80, 2 at 2.91 and 4 at 3.07 Å)", "Ba": "8 F at 2.56 to 2.85 Å [distorted BaF₈ cube]", "Mo": "6 F (2 at 2.07 and 4 at 2.10 Å) [MoF₆ octahedron, angles 79 to 101°]", "F1": "2 Ba at 2.56 Å and 2 Cs at 2.80 and 2.91 Å", "F2": "1 Mo at 2.07 Å and 2 Ba at 2.66 Å", "F3": "1 Mo at 2.10 Å, 2 Ba at 2.81 and 2.85 Å and 1 Cs at 3.07 Å"}, "lowest_mixture_of_other_formulas": [{"formula": "BaF2", "space_group": "Fm-3m", "share_of_atoms": 0.5, "formation_energy_eV_per_atom": -4.197, "structure_is_from": "the Materials Project"}, {"formula": "CsMoF4", "space_group": "P2_1/c", "share_of_atoms": 0.5, "formation_energy_eV_per_atom": -2.93, "structure_is_from": "Alexandria"}], "energy_above_that_mixture_meV_per_atom": 66}, "structure": {"cell": {"a": 4.628, "b": 8.482, "c": 5.87, "beta": 98.91}, "sites": [["Cs", "1a", 0, 0, 0], ["Ba", "2l", 0.5, 0.258, 0.5], ["Mo", "1b", 0, 0.5, 0], ["F", "2m", 0.4299, 0, 0.7117], ["F", "2n", 0.4044, 0.5, 0.2095], ["F", "4o", 0.0568, 0.3197, 0.7657]], "relaxed_in": "r²SCAN+U (U = 2.7 eV on Mo)", "before_relaxation": {"source": "a calculated one from the Alexandria database", "space_group": "P2/m", "cell": {"a": 4.696, "b": 8.592, "c": 5.972, "beta": 98.13}, "sites": [["Cs", "1a", 0, 0, 0], ["Ba", "2l", 0.5, 0.2576, 0.5], ["Mo", "1b", 0, 0.5, 0], ["F", "2m", 0.4414, 0, 0.7156], ["F", "2n", 0.4025, 0.5, 0.2099], ["F", "4o", 0.0566, 0.3179, 0.7653]]}}, "notes_on_the_results": {"notes": ["Through its 8 F, Ba shares edges with 4 Ba and 2 Mo, and corners with 2 Mo. Through its 6 F, Mo shares edges with 4 Ba, and corners with 4 Ba. That count leaves out Cs.", "Occupations of the d shells' natural orbitals, out of 1 for each spin, with U = 2.7 eV on Mo: Mo, majority 0.99, 0.98 × 2, 0.23 × 2 and minority 0.20 × 2, 0.09, 0.08 × 2."]}, "run_times": {"relaxation_and_ground_state": ["The learned potential PET-MAD, first guess at the structure, which DFT may not use (12 atoms): 16 s on 4 vCPUs (AMD EPYC).", "r²SCAN+U single point, 9 runs: from 11 s (12 atoms, 40 k-points, light settings) to 24 s (12 atoms, 40 k-points, spin-polarised) on 4 vCPUs (Intel Xeon), summing to 2.5 min.", "r²SCAN+U single point, 7 runs (spin-polarised): from 5 s (24 atoms, 24 k-points, light settings) to 19 s (12 atoms, 192 k-points) on 16 vCPUs, summing to 80 s.", "r²SCAN+U relaxation (12 atoms, 40 k-points, spin-polarised, 6 steps): 9 s on 16 vCPUs (Intel Xeon).", "r²SCAN+U single point with band energies, 2 runs (24 atoms, 96 k-points, spin-polarised): 20 s (bands at 44 k-points) and 23 s (bands at 15 k-points) on 16 vCPUs.", "Together these used 46 vCPU-minutes."]}}